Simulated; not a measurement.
{"formula": "LiGaSi2O6", "space_group": "C2/c", "property": "phonon spectrum", "method": {"name": "harmonic phonons by finite displacements in r²SCAN", "program": "Our DFT code for the forces and phonopy 4.13 for the interpolation, with our own scripts for the force constants and sums", "known_error": "In our tests of r²SCAN, 11 of 136 crystals with a measured structure had an imaginary mode, and in 7 crystals whose lowest mode was at 20i to 73i cm⁻¹, VASP's lay within 9 cm⁻¹ of it."}, "notes": ["The force constants are from frozen waves at 6 distinct wavevectors, on a superlattice that is at least 10 Å across.", "The LO–TO splitting is from Born charges and ε∞ found by perturbation theory in our DFT code with r²SCAN.", "The optical frequencies at Γ are without the shift of the longitudinal modes.", "The zone's boundary is listed only where a wave doubles the cell.", "The dispersion's lines are in the reciprocal axes of the conventional cell, and run from Γ up to the wave that doubles the primitive cell. A point with * is interpolated, which is least sure for the lowest branches, and can make a real mode imaginary. At ζ = 0 the longitudinal modes have their shift for that direction.", "A negative frequency is an imaginary one.", "Wavevectors q are in the reciprocal axes of the conventional cell.", "The remaining notes are on the crystal's structure and ground state.", "The gap in r²SCAN is typically 20 to 30% too narrow, by our tests."], "caution": "Some of these results are doubtful; see the notes after them.", "values": {"has_imaginary_modes": true, "most_imaginary_frequency_cm-1": -50, "most_imaginary_at": "q = (1, 0, 0)", "highest_frequency_cm-1": 1195, "optical_frequencies_at_gamma_cm-1": [82, 86, 145, 168, 171, 178, 193, 218, 220, 236, 245, 247, 259, 260, 274, 289, 296, 298, 302, 324, 326, 336, 353, 362, 365, 381, 387, 392, 404, 406, 407, 447, 454, 471, 493, 505, 534, 546, 550, 556, 573, 643, 689, 786, 789, 832, 858, 859, 948, 1018, 1030, 1032, 1034, 1053, 1057, 1104, 1113], "highest_longitudinal_frequency_at_gamma_cm-1": 1195, "frequencies_at_zone_boundary_cm-1": {"q = (1, 0, 0)": [-50, 69, 113, 136, 136, 146, 152, 154, 175, 197, 208, 222, 223, 250, 255, 275, 279, 286, 296, 305, 305, 311, 323, 326, 326, 349, 356, 370, 388, 391, 400, 402, 414, 443, 448, 451, 462, 493, 503, 534, 537, 540, 556, 579, 670, 689, 778, 796, 841, 871, 874, 985, 989, 1011, 1021, 1046, 1048, 1105, 1133, 1145], "q = (1/2, 1/2, 0)": [58, 81, 97, 111, 124, 125, 135, 175, 184, 195, 204, 213, 230, 234, 257, 265, 283, 291, 295, 295, 307, 316, 316, 326, 347, 354, 357, 360, 383, 383, 384, 408, 409, 430, 436, 470, 479, 484, 526, 531, 543, 551, 560, 574, 656, 687, 783, 791, 836, 866, 924, 931, 1000, 1018, 1040, 1047, 1068, 1080, 1115, 1163], "q = (1/2, 1/2, 1/2)": [82, 89, 128, 140, 142, 160, 177, 192, 202, 203, 228, 229, 249, 256, 264, 273, 278, 282, 290, 291, 305, 312, 318, 321, 329, 349, 349, 361, 373, 382, 390, 406, 429, 438, 448, 452, 486, 492, 497, 515, 555, 559, 575, 581, 690, 696, 724, 728, 847, 853, 913, 915, 1004, 1020, 1039, 1052, 1104, 1111, 1129, 1131], "q = (1, 0, 1/2)": [111, 111, 130, 130, 153, 153, 179, 179, 202, 202, 246, 246, 253, 253, 254, 254, 287, 287, 292, 292, 301, 301, 318, 318, 336, 336, 360, 360, 372, 372, 408, 408, 443, 443, 452, 452, 472, 472, 510, 510, 562, 562, 575, 575, 680, 680, 728, 728, 858, 858, 910, 910, 1000, 1000, 1067, 1067, 1108, 1108, 1121, 1121], "q = (0, 0, 1/2)": [114, 114, 136, 136, 162, 162, 170, 170, 197, 197, 227, 227, 244, 244, 269, 269, 285, 285, 296, 296, 307, 307, 313, 313, 334, 334, 345, 345, 357, 357, 414, 414, 436, 436, 451, 451, 487, 487, 517, 517, 555, 555, 585, 585, 699, 699, 717, 717, 862, 862, 909, 909, 1023, 1023, 1027, 1027, 1103, 1103, 1141, 1141]}, "dispersion_cm-1": {"(ζ, 0, 0)": {"ζ = 0": [0, 0, 0, 82, 86, 145, 168, 171, 178, 193, 218, 220, 239, 245, 247, 259, 260, 289, 296, 298, 302, 318, 324, 326, 336, 362, 365, 371, 387, 392, 400, 406, 407, 426, 448, 454, 471, 493, 505, 535, 550, 551, 556, 573, 655, 689, 786, 789, 832, 859, 948, 967, 1018, 1032, 1034, 1041, 1057, 1096, 1104, 1113], "ζ = 1/2*": [25, 63, 78, 111, 132, 135, 146, 163, 180, 185, 208, 217, 238, 246, 247, 264, 277, 293, 298, 303, 306, 316, 319, 321, 335, 336, 370, 378, 382, 393, 405, 406, 413, 432, 436, 452, 475, 492, 505, 536, 543, 546, 553, 576, 663, 688, 781, 794, 836, 866, 913, 976, 1002, 1018, 1030, 1044, 1051, 1104, 1125, 1126], "ζ = 1": [-50, 69, 113, 136, 136, 146, 152, 154, 175, 197, 208, 222, 223, 250, 255, 275, 279, 286, 296, 305, 305, 311, 323, 326, 326, 349, 356, 370, 388, 391, 400, 402, 414, 443, 448, 451, 462, 493, 503, 534, 537, 540, 556, 579, 670, 689, 778, 796, 841, 871, 874, 985, 989, 1011, 1021, 1046, 1048, 1105, 1133, 1145]}, "(0, ζ, 0)": {"ζ = 0": [0, 0, 0, 82, 86, 145, 168, 178, 193, 201, 218, 220, 236, 245, 247, 259, 266, 274, 296, 298, 302, 311, 325, 326, 336, 353, 362, 365, 381, 387, 404, 405, 406, 420, 447, 469, 471, 505, 528, 535, 546, 550, 573, 587, 643, 689, 786, 789, 839, 858, 859, 948, 1018, 1030, 1032, 1053, 1057, 1070, 1113, 1195], "ζ = 1/2*": [43, 83, 94, 101, 124, 138, 155, 160, 182, 186, 205, 221, 224, 240, 259, 273, 279, 290, 292, 299, 311, 316, 323, 324, 327, 351, 353, 376, 378, 386, 396, 400, 402, 431, 453, 464, 480, 481, 529, 531, 541, 547, 561, 580, 658, 691, 784, 791, 840, 861, 868, 965, 1005, 1022, 1029, 1049, 1052, 1089, 1112, 1181], "ζ = 1": [-50, 69, 113, 136, 136, 146, 152, 154, 175, 197, 208, 222, 223, 250, 255, 275, 279, 286, 296, 305, 305, 311, 323, 326, 326, 349, 356, 370, 388, 391, 400, 402, 414, 443, 448, 451, 462, 493, 503, 534, 537, 540, 556, 579, 670, 689, 778, 796, 841, 871, 874, 985, 989, 1011, 1021, 1046, 1048, 1105, 1133, 1145]}, "(0, 0, ζ)": {"ζ = 0": [0, 0, 0, 82, 87, 145, 168, 171, 178, 193, 218, 223, 245, 247, 252, 259, 260, 289, 292, 296, 302, 308, 324, 326, 336, 356, 362, 365, 385, 387, 392, 404, 406, 407, 454, 471, 493, 505, 535, 543, 550, 556, 573, 575, 643, 689, 786, 789, 832, 859, 875, 948, 1018, 1032, 1034, 1037, 1057, 1104, 1113, 1160], "ζ = 1/4*": [70, 78, 110, 134, 140, 160, 171, 178, 183, 203, 210, 227, 238, 244, 250, 262, 273, 279, 288, 293, 295, 309, 321, 322, 329, 338, 355, 359, 373, 394, 399, 409, 414, 427, 442, 475, 494, 502, 527, 533, 545, 558, 564, 588, 655, 690, 751, 766, 849, 872, 876, 938, 1021, 1024, 1031, 1031, 1079, 1111, 1117, 1155], "ζ = 1/2": [114, 114, 136, 136, 162, 162, 170, 170, 197, 197, 227, 227, 244, 244, 269, 269, 285, 285, 296, 296, 307, 307, 313, 313, 334, 334, 345, 345, 357, 357, 414, 414, 436, 436, 451, 451, 487, 487, 517, 517, 555, 555, 585, 585, 699, 699, 717, 717, 862, 862, 909, 909, 1023, 1023, 1027, 1027, 1103, 1103, 1141, 1141]}}, "density_of_states": {"bin_width_cm-1": 100, "percent_of_modes": [3, 13, 17, 18, 12, 10, 3, 4, 4, 3, 8, 5], "percent_imaginary": "<0.1"}, "mean_frequency_cm-1": null, "zero_point_energy_meV_per_atom": null, "vibrational_entropy_J_per_K_mol_atoms": null, "isochoric_heat_capacity_J_per_K_mol_atoms": null}, "structure": {"cell": {"a": 9.563, "b": 8.594, "c": 5.274, "beta": 110.34}, "sites": [["Li", "4e", 0, 0.243, 0.25], ["Ga", "4e", 0, 0.5987, 0.25], ["Si", "8f", 0.2026, 0.0912, 0.7383], ["O", "8f", 0.114, 0.4159, 0.1444], ["O", "8f", 0.133, 0.2616, 0.6707], ["O", "8f", 0.1432, -0.0034, 0.4537]], "relaxed_in": "r²SCAN", "starting_structure": "a measured one from the Crystallography Open Database"}, "ground_state": {"method": "r²SCAN", "program": "our DFT code", "energy_above_hull_meV_per_atom": 13, "magnetic_order": "none"}, "notes_on_the_results": {"notes": ["There are imaginary modes at 1 of the 6 wavevectors that were calculated. The lowest calculated mode is 50i cm⁻¹ at the zone-boundary point q = (1, 0, 0). It has 83% of its kinetic energy on O and 11% on Ga. O moves furthest. So the crystal would distort at 0 K, unless zero-point motion prevents it. Heat can make such a structure stable, which harmonic phonons can't show.", "The sums over the modes don't count as values, since they need every mode to be real. With every imaginary mode taken as a real one of the same size, the sums over the zone give a mean frequency of 487 cm⁻¹, a zero-point energy of 90.6 meV per atom, and at 298 K an entropy of 14.7 and a heat capacity of 16.3 J/(K·mol of atoms). The lowest gap in the spectrum runs from 598 to 643 cm⁻¹."]}, "run_times": {"this_property": ["Our DFT code, r²SCAN single point, 33 runs (20 atoms, 64 k-points): 11 to 28 s each on 4 vCPUs (AMD EPYC), summing to 11 min.", "Our DFT code, r²SCAN single point, 106 runs (40 atoms, 32 k-points): 8 to 18 s each on 16 vCPUs (AMD EPYC), summing to 23 min.", "Our DFT code, r²SCAN DFPT permittivity and Born charges with their ground state (20 atoms, 48 k-points, further k-points of its own for the field's response): 15 s on 16 vCPUs (AMD EPYC).", "phonopy, phonon spectrum and thermal properties from given force constants (20 atoms): 8 s on 4 vCPUs (AMD EPYC).", "phonopy, phonon density of states from given force constants (20 atoms): 4 s on 4 vCPUs (AMD EPYC).", "phonopy, phonon dispersion from given force constants (20 atoms): 2 s on 4 vCPUs (AMD EPYC).", "Together these used 6.8 vCPU-hours."]}}